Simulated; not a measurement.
{"formula": "K3Mn2Br3Cl4", "space_group": "Immm", "property": "band gap", "method": {"name": "HSE06, without phonons or spin–orbit coupling", "program": "dft"}, "notes": ["Whether the gap is direct is judged in the zone of the magnetic cell, which is twice as large as the crystal's primitive cell and folds its bands.", "Excitations within a partly filled d shell can absorb light far below this gap.", "The remaining notes are on the crystal's structure and ground state.", "r²SCAN+U+rVV10 can choose the wrong magnetic order, or give one to a crystal that really has none."], "values": {"band_gap_eV": 4.93, "gap_type": "indirect", "least_direct_gap_eV": 5.08, "sizes_of_the_largest_moments_within_atomic_spheres_μB": {"Mn": 4.41}}, "structure": {"cell": {"a": 4.989, "b": 5.295, "c": 26.014}, "sites": [["K", "2a", 0, 0, 0], ["K", "4i", 0, 0, 0.1826], ["Mn", "4i", 0, 0, 0.3942], ["Br", "2c", 0.5, 0.5, 0], ["Br", "4j", 0.5, 0, 0.0973], ["Cl", "4i", 0, 0, 0.2998], ["Cl", "4j", 0.5, 0, 0.3975]], "relaxed_in": "r²SCAN+U+rVV10 (U = 1.7 eV on Mn)", "starting_structure": "a calculated one from the Alexandria database"}, "ground_state": {"method": "r²SCAN+U+rVV10", "program": "dft", "energy_above_hull_meV_per_atom": 45, "band_gap_eV": 4.3, "magnetic_order": "antiferromagnetic"}, "notes_on_the_results": {"on_the_method": {"known_error": "We have no test on such salts of divalent manganese, and in our tests on ten ionic halides without moments, to which it gave 4 to 6 eV, HSE06 was 1.1 to 2.6 eV narrower than the measured band gap."}}, "run_times": {"this_property": ["HSE06 single point with band energies (24 atoms, 10 k-points, bands at 8 k-points, spin-polarised): 69 s on 32 vCPUs (Intel Xeon)."]}}